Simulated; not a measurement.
{"formula": "NbWS4", "space_group": "Pm", "property": "optical response and colour of a metal", "method": {"name": "r²SCAN+rVV10", "program": "dft", "known_error": "In our tests on 21 metals, its reflectance near 633 nm missed the measured one by 4 percentage points in the median, but by 19 to 28 in copper, TiN and AuAl₂, and in an earlier test by 38 in VN."}, "notes": ["The spectrum is that of independent particles, without local fields or spin–orbit coupling. The free electrons' damping isn't calculated, but taken as 0.1 eV. The transitions between bands are smeared by 0.1 eV, and their lifetimes, which would smooth peaks and dips, are left out.", "A reflectance is a flat surface's at normal incidence, and the colour is that of its mirror reflection in daylight. They and ε are means over polarisations. The film is free-standing and has that mean ε, and the sunlight is AM1.5G. The sphere is far smaller than the wavelength, and a value for a range is a mean over photon energy.", "Local fields would change ε most for light polarised perpendicular to its layers.", "The lowest plasmon is taken as the first energy at which ε₁ rises through zero with an ε₂ under 2, or under 5 if that zero is sharp. The strongest peak of energy loss can lie far higher."], "structure": {"cell": {"a": 5.662, "b": 3.26, "c": 6.361, "beta": 107.26}, "sites": [["Nb", "1a", 0, 0, 0], ["W", "1b", 0.4893, 0.5, -0.0003], ["S", "1a", 0.5717, 0, 0.7486], ["S", "1a", 0.7389, 0, 0.2506], ["S", "1b", 0.08, 0.5, 0.7417], ["S", "1b", 0.252, 0.5, 0.2571]], "relaxed_in": "r²SCAN+rVV10", "starting_structure": "a calculated one, made by putting other elements into a structure from the Materials Project or the Crystallography Open Database and relaxing it with the learned potential PET-OMat"}, "values": {"unscreened_plasma_energy_of_free_electrons_eV": 2.17, "least_unscreened_plasma_energy_over_polarisations_eV": 0.36, "polarisation_of_plasmon_and_onset": "in the direction in which the crystal conducts best", "lowest_plasmon_eV": 0.98, "interband_onset_eV": null, "width_of_clear_window_above_plasmon_eV": 1.2, "reflectance_percent": {"450 nm": 36, "550 nm": 33, "633 nm": 28, "650 nm": 28}, "permittivity_at_633_nm": {"ε1": 11, "ε2": 0.58}, "interband_ε2": {"0.5 eV": 21, "0.75 eV": 10, "1 eV": 1.7, "1.25 eV": 0.61, "1.5 eV": 0.32, "2 eV": 0.58, "3 eV": 11, "5 eV": 11}, "colour_CIELAB": {"L*": 64, "a*": -3, "b*": -6, "C*": 7}, "sunlight_absorbed_by_an_opaque_piece_percent": 68, "daylight_through_a_10_nm_film_percent": 60, "width_of_hyperbolic_range_eV": 0.27, "absorption_of_a_small_sphere_in_water_um2_per_um3": {"400 to 700 nm": 2.8, "700 to 1350 nm": 4.4}, "mean_interband_ε2_from_800_to_2500_nm": 5.7}, "ground_state": {"method": "r²SCAN+rVV10", "program": "dft", "energy_above_hull_meV_per_atom": 14, "magnetic_order": "none"}, "notes_on_the_results": {"notes": ["The free electrons' plasma energy is 2.17 eV (3.0 along a, 2.2 along b and 0.4 perpendicular to the ab plane). The plasmon is given for light polarised in the direction in which the crystal conducts best. With the transitions between bands, the lowest plasmon lies at 0.98 eV, where that polarisation's ε₁ rises through zero and ε₂, with the free electrons' part, is 1.9.", "Up to 8 eV, the mean ε₂ of the transitions between bands has local peaks of 28 at 0.4 eV, 13 at 3.3 eV and 12 at 5.3 eV. For light polarised in the direction in which the crystal conducts best, the ε₂ of the transitions between bands is already over 1 at 0.3 eV, the lowest energy that is looked at, so no onset is given. But it falls under 1 higher up. Counting only energies below 5 eV, it stays there longest from 0.98 eV, and that stretch ends at 2.18 eV. It stays under 1 from the plasmon up to 2.18 eV, which is a clear window of 1.20 eV.", "At 633 nm, depending on the polarisation, the reflectance runs from 22 to 32%, a contrast of 9 points by the unrounded values.", "Between 0.5 and 5 eV, a small sphere of it in water absorbs with its most prominent peak at 0.93 eV, where its cross-section for each volume is 33 μm² per μm³ and ε is −3.4 + 1.7i for the polarisation that absorbs most. The sphere's plasmon needs ε₁ near −3.5 and a small ε₂.", "From 0.3 eV, the lowest energy that is looked at, to 0.57 eV the crystal is hyperbolic: ε₁ is negative for one polarisation and positive for another, and in both larger in size than ε₂. The loss matters least at 0.32 eV, where ε is −65 + 28i along a and 22 + 2.0i perpendicular to the ab plane. Its upper end is set by the positive ε₁, and just beyond it ε is 28 + 30i perpendicular to the ab plane."]}, "run_times": {"this_property": ["r²SCAN+rVV10 single point with independent-particle optics (6 atoms, 540 k-points, 270-point k-mesh for the optics, 70 bands, k·p interpolation between the k-points): 80 s on 4 vCPUs (Intel Xeon)."]}}